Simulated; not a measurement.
{"formula": "ZnS", "space_group": "P3m1", "property": "electric field gradients and quadrupole couplings", "method": {"name": "r²SCAN", "program": "dft", "known_error": "In our tests on 74 crystals, 83 quadrupole couplings of various elements lay typically 10% from the measured ones, and within 25% four times in five, though small ones can be far off."}, "notes": ["The gradients are for atoms at rest. Vzz is the tensor's principal value of largest size. A coupling is the size of eQVzz/h, for the isotope's tabulated quadrupole moment Q (Stone, IAEA, INDC(NDS)-0833, 2021). A site's number counts its element's sites in the structure's order.", "The remaining notes are on the crystal's structure and ground state.", "The gap in r²SCAN is typically 20 to 30% too narrow, by our tests."], "values": {"sites": {"Zn1": {"Vzz_1e21_V_per_m2": 0.041, "asymmetry": 0.0, "Vzz_axis": "along c (towards a neighbouring S)", "isotope": "67Zn", "quadrupole_coupling_size_MHz": 0.12, "highest_NQR_line_MHz": 0.036}, "Zn2": {"Vzz_1e21_V_per_m2": 0.057, "asymmetry": 0.0, "Vzz_axis": "along c (towards a neighbouring S)", "isotope": "67Zn", "quadrupole_coupling_size_MHz": 0.168, "highest_NQR_line_MHz": 0.05}, "Zn3": {"Vzz_1e21_V_per_m2": 0.058, "asymmetry": 0.0, "Vzz_axis": "along c (towards a neighbouring S)", "isotope": "67Zn", "quadrupole_coupling_size_MHz": 0.171, "highest_NQR_line_MHz": 0.051}, "Zn4": {"Vzz_1e21_V_per_m2": 0.023, "asymmetry": 0.0, "Vzz_axis": "along c (towards a neighbouring S)", "isotope": "67Zn", "quadrupole_coupling_size_MHz": 0.068, "highest_NQR_line_MHz": 0.02}, "Zn5": {"Vzz_1e21_V_per_m2": -0.08, "asymmetry": 0.0, "Vzz_axis": "along c (towards a neighbouring S)", "isotope": "67Zn", "quadrupole_coupling_size_MHz": 0.237, "highest_NQR_line_MHz": 0.071}, "Zn6": {"Vzz_1e21_V_per_m2": 0.0}, "Zn7": {"Vzz_1e21_V_per_m2": 0.0}, "Zn8": {"Vzz_1e21_V_per_m2": 0.0}, "Zn9": {"Vzz_1e21_V_per_m2": 0.006, "asymmetry": 0.0, "Vzz_axis": "along c (towards a neighbouring S)", "isotope": "67Zn", "quadrupole_coupling_size_MHz": 0.019, "highest_NQR_line_MHz": 0.006}, "Zn10": {"Vzz_1e21_V_per_m2": -0.076, "asymmetry": 0.0, "Vzz_axis": "along c (towards a neighbouring S)", "isotope": "67Zn", "quadrupole_coupling_size_MHz": 0.224, "highest_NQR_line_MHz": 0.067}, "Zn11": {"Vzz_1e21_V_per_m2": -0.079, "asymmetry": 0.0, "Vzz_axis": "along c (towards a neighbouring S)", "isotope": "67Zn", "quadrupole_coupling_size_MHz": 0.232, "highest_NQR_line_MHz": 0.07}, "Zn12": {"Vzz_1e21_V_per_m2": 0.037, "asymmetry": 0.0, "Vzz_axis": "along c (towards a neighbouring S)", "isotope": "67Zn", "quadrupole_coupling_size_MHz": 0.108, "highest_NQR_line_MHz": 0.032}, "Zn13": {"Vzz_1e21_V_per_m2": 0.022, "asymmetry": 0.0, "Vzz_axis": "along c (towards a neighbouring S)", "isotope": "67Zn", "quadrupole_coupling_size_MHz": 0.065, "highest_NQR_line_MHz": 0.02}, "Zn14": {"Vzz_1e21_V_per_m2": 0.0}, "Zn15": {"Vzz_1e21_V_per_m2": 0.0}, "Zn16": {"Vzz_1e21_V_per_m2": 0.006, "asymmetry": 0.0, "Vzz_axis": "along c (towards a neighbouring S)", "isotope": "67Zn", "quadrupole_coupling_size_MHz": 0.017, "highest_NQR_line_MHz": 0.005}, "Zn17": {"Vzz_1e21_V_per_m2": 0.007, "asymmetry": 0.0, "Vzz_axis": "along c (towards a neighbouring S)", "isotope": "67Zn", "quadrupole_coupling_size_MHz": 0.022, "highest_NQR_line_MHz": 0.007}, "Zn18": {"Vzz_1e21_V_per_m2": -0.076, "asymmetry": 0.0, "Vzz_axis": "along c (towards a neighbouring S)", "isotope": "67Zn", "quadrupole_coupling_size_MHz": 0.226, "highest_NQR_line_MHz": 0.068}, "Zn19": {"Vzz_1e21_V_per_m2": 0.0}, "Zn20": {"Vzz_1e21_V_per_m2": 0.0}, "Zn21": {"Vzz_1e21_V_per_m2": 0.0}, "Zn22": {"Vzz_1e21_V_per_m2": 0.0}, "Zn23": {"Vzz_1e21_V_per_m2": 0.006, "asymmetry": 0.0, "Vzz_axis": "along c (towards a neighbouring S)", "isotope": "67Zn", "quadrupole_coupling_size_MHz": 0.018, "highest_NQR_line_MHz": 0.005}, "Zn24": {"Vzz_1e21_V_per_m2": 0.01, "asymmetry": 0.0, "Vzz_axis": "along c (towards a neighbouring S)", "isotope": "67Zn", "quadrupole_coupling_size_MHz": 0.028, "highest_NQR_line_MHz": 0.008}, "S1": {"Vzz_1e21_V_per_m2": 0.084, "asymmetry": 0.0, "isotope": "33S", "quadrupole_coupling_size_MHz": 0.141, "highest_NQR_line_MHz": 0.07}, "S2": {"Vzz_1e21_V_per_m2": 0.083, "asymmetry": 0.0, "isotope": "33S", "quadrupole_coupling_size_MHz": 0.138, "highest_NQR_line_MHz": 0.069}, "S3": {"Vzz_1e21_V_per_m2": 0.072, "asymmetry": 0.0, "isotope": "33S", "quadrupole_coupling_size_MHz": 0.121, "highest_NQR_line_MHz": 0.061}, "S4": {"Vzz_1e21_V_per_m2": 0.197, "asymmetry": 0.0, "isotope": "33S", "quadrupole_coupling_size_MHz": 0.331, "highest_NQR_line_MHz": 0.165}, "S5": {"Vzz_1e21_V_per_m2": 0.0}, "S6": {"Vzz_1e21_V_per_m2": 0.0}, "S7": {"Vzz_1e21_V_per_m2": 0.0}, "S8": {"Vzz_1e21_V_per_m2": 0.0}, "S9": {"Vzz_1e21_V_per_m2": 0.013, "asymmetry": 0.0, "isotope": "33S", "quadrupole_coupling_size_MHz": 0.021, "highest_NQR_line_MHz": 0.011}, "S10": {"Vzz_1e21_V_per_m2": 0.2, "asymmetry": 0.0, "isotope": "33S", "quadrupole_coupling_size_MHz": 0.335, "highest_NQR_line_MHz": 0.168}, "S11": {"Vzz_1e21_V_per_m2": 0.196, "asymmetry": 0.0, "isotope": "33S", "quadrupole_coupling_size_MHz": 0.328, "highest_NQR_line_MHz": 0.164}, "S12": {"Vzz_1e21_V_per_m2": 0.007, "asymmetry": 0.0, "isotope": "33S", "quadrupole_coupling_size_MHz": 0.012, "highest_NQR_line_MHz": 0.006}, "S13": {"Vzz_1e21_V_per_m2": 0.076, "asymmetry": 0.0, "isotope": "33S", "quadrupole_coupling_size_MHz": 0.127, "highest_NQR_line_MHz": 0.063}, "S14": {"Vzz_1e21_V_per_m2": 0.0}, "S15": {"Vzz_1e21_V_per_m2": 0.0}, "S16": {"Vzz_1e21_V_per_m2": 0.0}, "S17": {"Vzz_1e21_V_per_m2": 0.0}, "S18": {"Vzz_1e21_V_per_m2": 0.198, "asymmetry": 0.0, "isotope": "33S", "quadrupole_coupling_size_MHz": 0.332, "highest_NQR_line_MHz": 0.166}, "S19": {"Vzz_1e21_V_per_m2": 0.0}, "S20": {"Vzz_1e21_V_per_m2": 0.0}, "S21": {"Vzz_1e21_V_per_m2": 0.0}, "S22": {"Vzz_1e21_V_per_m2": 0.0}, "S23": {"Vzz_1e21_V_per_m2": 0.0}, "S24": {"Vzz_1e21_V_per_m2": 0.0}}}, "structure": {"cell": {"a": 3.81, "c": 74.709}, "sites": [["Zn", "1a", 0, 0, 0], ["Zn", "1a", 0, 0, 0.0834], ["Zn", "1a", 0, 0, 0.1668], ["Zn", "1a", 0, 0, 0.2502], ["Zn", "1a", 0, 0, 0.3752], ["Zn", "1a", 0, 0, 0.5002], ["Zn", "1a", 0, 0, 0.6252], ["Zn", "1a", 0, 0, 0.7501], ["Zn", "1a", 0, 0, 0.8751], ["Zn", "1b", "1/3", "2/3", 0.0417], ["Zn", "1b", "1/3", "2/3", 0.2085], ["Zn", "1b", "1/3", "2/3", 0.3335], ["Zn", "1b", "1/3", "2/3", 0.4169], ["Zn", "1b", "1/3", "2/3", 0.5419], ["Zn", "1b", "1/3", "2/3", 0.6668], ["Zn", "1b", "1/3", "2/3", 0.7918], ["Zn", "1b", "1/3", "2/3", 0.9167], ["Zn", "1c", "2/3", "1/3", 0.1251], ["Zn", "1c", "2/3", "1/3", 0.2919], ["Zn", "1c", "2/3", "1/3", 0.4586], ["Zn", "1c", "2/3", "1/3", 0.5835], ["Zn", "1c", "2/3", "1/3", 0.7085], ["Zn", "1c", "2/3", "1/3", 0.8334], ["Zn", "1c", "2/3", "1/3", 0.9584], ["S", "1a", 0, 0, 0.0522], ["S", "1a", 0, 0, 0.1356], ["S", "1a", 0, 0, 0.219], ["S", "1a", 0, 0, 0.3439], ["S", "1a", 0, 0, 0.469], ["S", "1a", 0, 0, 0.5939], ["S", "1a", 0, 0, 0.7189], ["S", "1a", 0, 0, 0.8438], ["S", "1a", 0, 0, 0.9688], ["S", "1b", "1/3", "2/3", 0.0104], ["S", "1b", "1/3", "2/3", 0.1772], ["S", "1b", "1/3", "2/3", 0.3023], ["S", "1b", "1/3", "2/3", 0.3857], ["S", "1b", "1/3", "2/3", 0.5106], ["S", "1b", "1/3", "2/3", 0.6356], ["S", "1b", "1/3", "2/3", 0.7605], ["S", "1b", "1/3", "2/3", 0.8855], ["S", "1c", "2/3", "1/3", 0.0938], ["S", "1c", "2/3", "1/3", 0.2606], ["S", "1c", "2/3", "1/3", 0.4273], ["S", "1c", "2/3", "1/3", 0.5523], ["S", "1c", "2/3", "1/3", 0.6772], ["S", "1c", "2/3", "1/3", 0.8022], ["S", "1c", "2/3", "1/3", 0.9271]], "relaxed_in": "r²SCAN", "starting_structure": "a calculated one from the Materials Project"}, "ground_state": {"method": "r²SCAN", "program": "dft", "energy_above_hull_meV_per_atom": 0, "magnetic_order": "none"}, "notes_on_the_results": {"notes": ["At Zn6, Zn7, Zn8, Zn14, Zn15, Zn19, Zn20, Zn21, Zn22, S5, S6, S7, S8, S14, S15, S16, S17, S19, S20, S21, S22, S23 and S24, Vzz is under 0.005 in size, and is counted as zero."]}, "run_times": {"this_property": ["r²SCAN single point with electric field gradients (48 atoms, 100 k-points): 53 s on 16 vCPUs (Intel Xeon)."]}}